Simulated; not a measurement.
{"formula": "LiCrZrS4", "space_group": "Imma", "property": "Bader charges", "method": {"name": "r²SCAN, with Bader's analysis of the density", "program": "our DFT code", "known_error": "In our tests on over 100 crystals, our DFT code's and VASP's mean charges of an element differed by 0.01 e in the median, and by about 0.3 e at most, in perchlorates, where our DFT code's match a calculation with all the electrons."}, "notes": ["A Bader charge is not an oxidation state: in a salt it's usually smaller, and in an alloy it also counts how the atoms share the space.", "Our own script averages the atoms' charges, and gives any maximum of the density on a bond between two like atoms of a non-metal or metalloid to those atoms.", "The remaining notes are on the crystal's structure and ground state.", "r²SCAN can choose the wrong magnetic order, or give one to a crystal that really has none."], "caution": "The crystal's structure or ground state is in some doubt; see the notes after the results.", "values": {"mean_charges_e": {"Li": 0.89, "Cr": 1.43, "Zr": 2.24, "S": -1.14}, "mean_basin_volumes_Å3": {"Li": 3.6, "Cr": 9.9, "Zr": 12.3, "S": 28.2}}, "structure": {"cell": {"a": 7.263, "b": 7.448, "c": 10.242}, "sites": [["Li", "4e", 0, 0.25, 0.6342], ["Cr", "4c", 0.25, 0.25, 0.25], ["Zr", "4a", 0, 0, 0], ["S", "8h", 0, 0.0304, 0.2489], ["S", "8i", 0.2427, 0.25, 0.0106]], "relaxed_in": "r²SCAN", "starting_structure": "a calculated one, made by putting other elements into a structure from the Materials Project or the Crystallography Open Database and relaxing it with the learned potential PET-OMat"}, "ground_state": {"method": "r²SCAN", "program": "our DFT code", "energy_above_hull_meV_per_atom": 11, "magnetic_order": "antiferromagnetic"}, "notes_on_the_results": {"notes": ["The remaining notes are on the crystal's structure and ground state.", "Without a U, the gap in r²SCAN of a compound with moments on an open d shell can be several times too narrow."]}, "run_times": {"this_property": ["Our DFT code, r²SCAN single point with Bader charges (28 atoms, 72 k-points, spin-polarised): 57 s on 16 vCPUs (Intel Xeon)."]}}